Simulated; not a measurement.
{"formula": "In5Ga4Bi2", "space_group": "C2/m", "property": "electric field gradients and quadrupole couplings", "method": {"name": "r²SCAN", "program": "dft", "known_error": "In our tests on 74 crystals, 83 quadrupole couplings of various elements lay typically 10% from the measured ones, and within 25% four times in five, though small ones can be far off."}, "notes": ["The gradients are for atoms at rest. Vzz is the tensor's principal value of largest size. A coupling is the size of eQVzz/h, for the isotope's tabulated quadrupole moment Q (Stone, IAEA, INDC(NDS)-0833, 2021, and for Bi arXiv:2503.19488). A site's number counts its element's sites in the structure's order. The gradients are calculated with harder PAW data than usual, which can change the gradients at elements other than Bi by about a tenth.", "Spin–orbit coupling is left out, which can move the gradients at and beside In and Bi. In our tests it moved some heavy elements' by next to nothing, and Bi's in Bi₂Se₃ by over half."], "caution": "Some of these results are doubtful; see the notes after them.", "structure": {"cell": {"a": 24.545, "b": 4.409, "c": 5.334, "beta": 92.28}, "sites": [["In", "2a", 0, 0, 0], ["In", "4i", 0.3118, 0, 0.5659], ["In", "4i", 0.3951, 0, 0.0159], ["Ga", "4i", 0.0833, 0, 0.6214], ["Ga", "4i", 0.4516, 0, 0.5758], ["Bi", "4i", 0.1973, 0, 0.8534]], "relaxed_in": "r²SCAN", "starting_structure": "a calculated one from the Alexandria database"}, "values": {"sites": {"In1": {"Vzz_1e21_V_per_m2": -16.3, "asymmetry": 0.21, "isotope": "115In", "quadrupole_coupling_size_MHz": 303, "highest_NQR_line_MHz": 50.4}, "In2": {"Vzz_1e21_V_per_m2": -6.11, "asymmetry": 0.66, "isotope": "115In", "quadrupole_coupling_size_MHz": 114, "highest_NQR_line_MHz": 18.3}, "In3": {"Vzz_1e21_V_per_m2": -4.24, "asymmetry": 0.76, "isotope": "115In", "quadrupole_coupling_size_MHz": 79.2, "highest_NQR_line_MHz": 12.6}, "Ga1": {"Vzz_1e21_V_per_m2": -6.49, "asymmetry": 0.92, "isotope": "69Ga", "quadrupole_coupling_size_MHz": 26.8, "highest_NQR_line_MHz": 15.2}, "Ga2": {"Vzz_1e21_V_per_m2": 3.75, "asymmetry": 0.0, "isotope": "69Ga", "quadrupole_coupling_size_MHz": 15.5, "highest_NQR_line_MHz": 7.75}, "Bi": {"Vzz_1e21_V_per_m2": 15.8, "asymmetry": 0.19, "Vzz_axis": "at 17° to its shortest bond (to Ga)", "isotope": "209Bi", "quadrupole_coupling_size_MHz": 161, "highest_NQR_line_MHz": 26.8}}}, "ground_state": {"method": "r²SCAN", "program": "dft", "energy_above_hull_meV_per_atom": 101, "magnetic_order": "none"}, "notes_on_the_results": {"notes": ["By Löwdin's projections, Bi's p orbital along the axis of Vzz holds 0.99 electrons, and the two across it 1.07 each on average. These counts move charge from anions to cations, so they compare only between sites with like neighbours, and to about 0.03 electron. In our tests an imbalance of under 0.2 electron followed the gradient poorly.", "At In1, In2, In3, Ga1 and Ga2, a coarser mesh of k-points may change the gradient by up to a quarter, or by 0.04 × 10²¹ V/m² where it is small.", "Where the asymmetry is near 1, Vzz's sign and axis say little.", "The remaining notes are on the crystal's structure and ground state.", "The crystal's relaxation moved far from the starting structure.", "Started from a learned potential's guess instead, DFT relaxes the crystal into another form, with space group C2/m and 25.96 Å³ per atom, which is 7 meV per atom lower, and which the energy above the hull doesn't count."]}, "run_times": {"this_property": ["r²SCAN single point with electric field gradients, 2 runs (11 atoms, 800 eV cutoff): 32 s (405 k-points) and 57 s (720 k-points) on 16 vCPUs (AMD EPYC).", "r²SCAN single point (11 atoms, 405 k-points): 23 s on 16 vCPUs (AMD EPYC).", "Together these used 30 vCPU-minutes."]}}